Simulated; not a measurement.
{"formula": "ScZrAl", "space_group": "I4mm", "property": "relaxed structure and formation energy", "method": {"name": "r²SCAN", "program": "dft", "known_error": "On alloys and other crystals with few anions or none in our tests, it missed measured formation enthalpies by 0.05 eV per atom and volumes by 1.5% on average. Its competing phases and elements may have used any of our builds. Put on one zero, their energies agreed within 0.13 meV per atom in nine of ten, but about one magnetic run in fifty ended in another state."}, "notes": ["The hull is built from a list of measured and predicted phases of these elements, in the same method. Most of those were relaxed by a learned potential and then loosely by DFT, which in a few left the potential's cell as it was.", "In our tests the cohesive energies of 22 transition metals missed by 0.4 eV per atom on average, and a compound carries its elements' errors in proportion.", "The states at the Fermi level are averaged over about 0.1 eV.", "The formation energy is relative to hcp Sc (ferromagnetic in r²SCAN, unlike the real metal; the moments lower that metal by about 40 meV per Sc atom), ω-Zr (lower in r²SCAN than its usual form) and fcc Al.", "Our list of phases has no other structure of this formula, so none was compared."], "values": {"formation_energy_eV_per_atom": -0.316, "energy_above_hull_meV_per_atom": 81, "cohesive_energy_eV_per_atom": 4.75, "band_gap_eV": 0.0, "states_at_fermi_level_per_eV_per_atom": 0.69, "unenhanced_sommerfeld_coefficient_mJ_per_K2_per_mol_of_atoms": 1.63, "density_g_per_cm3": 4.31, "volume_Å3_per_atom": 20.96, "magnetic_order": "none", "dimensions_of_bonding": 3, "is_polar": true, "nearest_neighbours_Å": {"Zr–Al": 2.97, "Sc–Al": 3.0}, "neighbours": {"Sc": "4 Al at 3.00 Å, 4 Sc at 3.19 Å and 4 Zr at 3.19 Å [cuboctahedron]", "Zr": "4 Al at 2.97 Å, 4 Zr at 3.19 Å and 4 Sc at 3.19 Å [cuboctahedron]", "Al": "4 Zr at 2.97 Å, 4 Sc at 3.00 Å and 4 Al at 3.19 Å [cuboctahedron]"}, "lowest_mixture_of_other_formulas": [{"formula": "Zr4Al3", "space_group": "P6/mmm", "share_of_atoms": 0.467, "formation_energy_eV_per_atom": -0.512, "structure_is_from": "the Materials Project"}, {"formula": "Sc3Al", "space_group": "P6_3/mmc", "share_of_atoms": 0.444, "formation_energy_eV_per_atom": -0.295, "structure_is_from": "the Materials Project"}, {"formula": "Zr3Al", "space_group": "Pm-3m", "share_of_atoms": 0.089, "formation_energy_eV_per_atom": -0.309, "structure_is_from": "the Materials Project"}], "energy_above_that_mixture_meV_per_atom": 81}, "structure": {"cell": {"a": 3.188, "c": 12.377}, "sites": [["Sc", "2a", 0, 0, 0], ["Zr", "2a", 0, 0, 0.3171], ["Al", "2a", 0, 0, 0.6603]], "relaxed_in": "r²SCAN", "before_relaxation": {"source": "a calculated one from the Alexandria database", "space_group": "I4mm", "cell": {"a": 3.187, "c": 12.398}, "sites": [["Sc", "2a", 0, 0, 0], ["Zr", "2a", 0, 0, 0.318], ["Al", "2a", 0, 0, 0.6603]]}}, "notes_on_the_results": {"notes": ["DFT reaches this structure both by itself and after a learned potential has taken the relaxation's first steps. No distortion of lower symmetry was looked for, except any that an order of spins or orbitals brings, so the crystal may be unstable against one.", "No lower state came from starting with parallel or opposed spins."]}, "run_times": {"relaxation_and_ground_state": ["The learned potential PET-MAD, first guess at the structure, which DFT may not use (3 atoms): 13 s on 4 vCPUs (AMD EPYC).", "r²SCAN single point, 15 runs: from 6 s (3 atoms, 512 k-points, light settings) to 26 s (6 atoms, 288 k-points, spin-polarised, light settings) on 4 vCPUs (AMD EPYC), summing to 2.9 min.", "r²SCAN relaxation, 3 runs (3 atoms): from 8 s (243 k-points, 3 steps) to 19 s (576 k-points, 9 steps) on 4 vCPUs (AMD EPYC), summing to 37 s.", "r²SCAN relaxation (3 atoms, 3,456 k-points, 5 steps): 13 s on 16 vCPUs (AMD EPYC).", "r²SCAN single point with band energies (3 atoms, 800 k-points, bands at 283 k-points): 13 s on 4 vCPUs (AMD EPYC).", "Together these used 19 vCPU-minutes."]}}